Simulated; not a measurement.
{"series": "Core levels after adsorption of SiMe3(NHSiMe3) on the metals, nitrides and oxides that meet in selective deposition", "what_changes": "the surface", "about": "These values are gathered from the members' own records, and the series may have further members that aren't given here. A pair of members is compared in the methods that have both. The methods disagree on it if two put it in opposite orders, each by more than any stated margin, and it's otherwise too close to tell if one is within that margin. Signs are counted likewise. A percentage is null where the mean size is within the margin. Agreement between methods doesn't show that they're right.", "quantities": [{"quantity": "Si 2p3/2 binding energy from the Fermi level, in eV", "methods_and_checks": ["Plane-wave PAW DFT in VASP 6.6.1, as the difference of total energies with and without a core hole, corrected on a surface for the hole's periodic images. Each functional takes the same structure, which r²SCAN+rVV10 in our DFT code relaxed, mostly from a learned potential's proposal. Each element's binding energies are tied to one measured line, so the functionals' agreement on their size shows little, and it's their changes between members that test them. The runs have a frozen core, and on our test molecules r²SCAN's 2p shifts of Al, Si, P and S were on average 6 to 7% larger than all-electron PySCF's, by up to 0.6 eV, and some metals' were off by as large a share or more. A small shift whose initial- and final-state parts nearly cancel can be off by a larger one. A member with unlike atoms of an element gives the sort that its note names. Unless the quantity names an element, that atom can be of another element from one member to the next, as the one that binds comes first. Outside metals each face has its own zero, its vacuum level, so a change of binding energy between faces includes that of their potentials, and spectra wouldn't show it as it stands. Members can differ in their site and coverage, and their own records have the known errors."], "members": [{"member": "bare Ru(0001)", "note": "2p3/2 of Si in SiMe3(NHSiMe3), bonded to N and 3 C; its sort is unchecked against measurements", "r²SCAN": 100.56, "RPBE": 100.52, "PBEsol": 100.41}, {"member": "Ru(0001), with a quarter layer of O in hcp hollows (2×2)", "note": "2p3/2 of Si in SiMe3(NHSiMe3), bonded to N and 3 C; its own record has a doubt; its sort is unchecked against measurements. With a hole in every cell the work function is under 2 eV, so the species probably draws too many electrons.", "r²SCAN": 100.49, "RPBE": 100.52, "PBEsol": 100.43}, {"member": "bare Mo(110)", "note": "2p3/2 of Si in SiMe3(NHSiMe3), bonded to N and 3 C; its own record has a doubt; its sort is unchecked against measurements. With a hole in every cell the work function is under 2 eV, so the species probably draws too many electrons.", "r²SCAN": 101.28, "RPBE": 101.21, "PBEsol": 101.14}, {"member": "bare W(110)", "note": "2p3/2 of Si in SiMe3(NHSiMe3), bonded to N and 3 C; its sort is unchecked against measurements", "r²SCAN": 101.18, "RPBE": 101.14, "PBEsol": 101.09}], "agreement": {"margin": 0.1, "all methods": {"on_each_member's_sign": {"agree": 4, "disagree": 0}, "on_each_pair's_order": {"agree": 4, "disagree": 0, "too_close_to_tell": 2}}, "RPBE against r²SCAN": {"on_each_member's_sign": {"agree": 4, "disagree": 0}, "on_each_pair's_order": {"agree": 4, "disagree": 0, "too_close_to_tell": 2}, "mean_difference": -0.03, "mean_absolute_difference_as_percent_of_the_mean_size": 0.0, "mean_absolute_difference_in_changes_between_members_as_percent_of_their_mean_size": 10.0}, "PBEsol against r²SCAN": {"on_each_member's_sign": {"agree": 4, "disagree": 0}, "on_each_pair's_order": {"agree": 4, "disagree": 0, "too_close_to_tell": 2}, "mean_difference": -0.11, "mean_absolute_difference_as_percent_of_the_mean_size": 0.1, "mean_absolute_difference_in_changes_between_members_as_percent_of_their_mean_size": 10.7}}}, {"quantity": "shift from free SiMe3(NHSiMe3)'s Si bonded to N and 3 C, in eV", "methods_and_checks": ["Plane-wave PAW DFT in VASP 6.6.1, as the difference of total energies with and without a core hole, corrected on a surface for the hole's periodic images. Each functional takes the same structure, which r²SCAN+rVV10 in our DFT code relaxed, mostly from a learned potential's proposal. Each element's binding energies are tied to one measured line, so the functionals' agreement on their size shows little, and it's their changes between members that test them. The runs have a frozen core, and on our test molecules r²SCAN's 2p shifts of Al, Si, P and S were on average 6 to 7% larger than all-electron PySCF's, by up to 0.6 eV, and some metals' were off by as large a share or more. A small shift whose initial- and final-state parts nearly cancel can be off by a larger one. A member with unlike atoms of an element gives the sort that its note names. Unless the quantity names an element, that atom can be of another element from one member to the next, as the one that binds comes first. Outside metals each face has its own zero, its vacuum level, so a change of binding energy between faces includes that of their potentials, and spectra wouldn't show it as it stands. Members can differ in their site and coverage, and their own records have the known errors."], "members": [{"member": "bare Ru(0001)", "note": "2p3/2 of Si in SiMe3(NHSiMe3), bonded to N and 3 C; counted from free SiMe3(NHSiMe3)'s Si bonded to N and 3 C; its sort is unchecked against measurements", "r²SCAN": -0.29, "RPBE": -0.41, "PBEsol": -0.3}, {"member": "Ru(0001), with a quarter layer of O in hcp hollows (2×2)", "note": "2p3/2 of Si in SiMe3(NHSiMe3), bonded to N and 3 C; counted from free SiMe3(NHSiMe3)'s Si bonded to N and 3 C; its own record has a doubt; its sort is unchecked against measurements. With a hole in every cell the work function is under 2 eV, so the species probably draws too many electrons.", "r²SCAN": -0.19, "RPBE": -0.26, "PBEsol": -0.15}, {"member": "bare Mo(110)", "note": "2p3/2 of Si in SiMe3(NHSiMe3), bonded to N and 3 C; counted from free SiMe3(NHSiMe3)'s Si bonded to N and 3 C; its own record has a doubt; its sort is unchecked against measurements. With a hole in every cell the work function is under 2 eV, so the species probably draws too many electrons.", "r²SCAN": 0.01, "RPBE": -0.15, "PBEsol": 0.0}, {"member": "bare W(110)", "note": "2p3/2 of Si in SiMe3(NHSiMe3), bonded to N and 3 C; counted from free SiMe3(NHSiMe3)'s Si bonded to N and 3 C; its sort is unchecked against measurements", "r²SCAN": 0.2, "RPBE": 0.02, "PBEsol": 0.13}, {"member": "hydroxylated α-Al₂O₃(0001), with 15.3 bridging OH per nm²", "note": "2p3/2 of Si in SiMe3(NHSiMe3) (which has no bond to the surface), bonded to N and 3 C; counted from free SiMe3(NHSiMe3)'s Si bonded to N and 3 C; its sort is unchecked against measurements", "r²SCAN": -0.96, "HSE06": -0.96, "PBEsol": -1.0}, {"member": "hydroxylated monoclinic HfO₂(-111), with 2.3 terminal OH and 2.3 bridging OH per nm²", "note": "2p3/2 of Si in SiMe3(NHSiMe3), bonded to N and 3 C; counted from free SiMe3(NHSiMe3)'s Si bonded to N and 3 C; its sort is unchecked against measurements", "r²SCAN": -0.05, "HSE06": -0.03, "PBEsol": -0.09}, {"member": "amorphous SiO₂ with 4.1 OH per nm²", "note": "2p3/2 of Si in SiMe3(NHSiMe3) (which has no bond to the surface), bonded to N and 3 C; counted from free SiMe3(NHSiMe3)'s Si bonded to N and 3 C; its sort is unchecked against measurements", "r²SCAN": -0.11, "HSE06": -0.12, "PBEsol": -0.16}, {"member": "α-cristobalite SiO₂(101) with 4.9 single silanols per nm²", "note": "2p3/2 of Si in SiMe3(NHSiMe3) (which has no bond to the surface), bonded to N and 3 C; counted from free SiMe3(NHSiMe3)'s Si bonded to N and 3 C; its sort is unchecked against measurements", "r²SCAN": 0.09, "HSE06": 0.08, "PBEsol": 0.05}], "agreement": {"margin": 0.1, "all methods": {"on_each_member's_sign": {"agree": 4, "disagree": 0, "too_close_to_tell": 4}, "on_each_pair's_order": {"agree": 21, "disagree": 0, "too_close_to_tell": 7}}, "PBEsol against r²SCAN": {"on_each_member's_sign": {"agree": 5, "disagree": 0, "too_close_to_tell": 3}, "on_each_pair's_order": {"agree": 21, "disagree": 0, "too_close_to_tell": 7}, "mean_difference": -0.0275, "mean_absolute_difference_as_percent_of_the_mean_size": 15.8, "mean_absolute_difference_in_changes_between_members_as_percent_of_their_mean_size": 9.9}, "RPBE against r²SCAN": {"on_each_member's_sign": {"agree": 2, "disagree": 0, "too_close_to_tell": 2}, "on_each_pair's_order": {"agree": 5, "disagree": 0, "too_close_to_tell": 1}, "mean_difference": -0.133, "mean_absolute_difference_as_percent_of_the_mean_size": 76.8, "mean_absolute_difference_in_changes_between_members_as_percent_of_their_mean_size": 22.2}, "HSE06 against r²SCAN": {"on_each_member's_sign": {"agree": 2, "disagree": 0, "too_close_to_tell": 2}, "on_each_pair's_order": {"agree": 5, "disagree": 0, "too_close_to_tell": 1}, "mean_difference": 0.0, "mean_absolute_difference_as_percent_of_the_mean_size": 3.3, "mean_absolute_difference_in_changes_between_members_as_percent_of_their_mean_size": 3.1}}}, {"quantity": "N 1s binding energy from the Fermi level, in eV", "methods_and_checks": ["Plane-wave PAW DFT in VASP 6.6.1, as the difference of total energies with and without a core hole, corrected on a surface for the hole's periodic images. Each functional takes the same structure, which r²SCAN+rVV10 in our DFT code relaxed, mostly from a learned potential's proposal. Each element's binding energies are tied to one measured line, so the functionals' agreement on their size shows little, and it's their changes between members that test them. The runs have a frozen core, and on our test molecules r²SCAN's 2p shifts of Al, Si, P and S were on average 6 to 7% larger than all-electron PySCF's, by up to 0.6 eV, and some metals' were off by as large a share or more. A small shift whose initial- and final-state parts nearly cancel can be off by a larger one. A member with unlike atoms of an element gives the sort that its note names. Unless the quantity names an element, that atom can be of another element from one member to the next, as the one that binds comes first. Outside metals each face has its own zero, its vacuum level, so a change of binding energy between faces includes that of their potentials, and spectra wouldn't show it as it stands. Members can differ in their site and coverage, and their own records have the known errors."], "members": [{"member": "bare Ru(0001)", "note": "1s of N in SiMe3(NHSiMe3), bonded to H and 2 Si; its sort is unchecked against measurements", "r²SCAN": 397.43, "RPBE": 397.41, "PBEsol": 397.4}, {"member": "Ru(0001), with a quarter layer of O in hcp hollows (2×2)", "note": "1s of N in SiMe3(NHSiMe3), bonded to H and 2 Si; its sort is unchecked against measurements", "r²SCAN": 397.51, "RPBE": 397.54, "PBEsol": 397.54}, {"member": "bare Mo(110)", "note": "1s of N in SiMe3(NHSiMe3), bonded to H and 2 Si, and to Mo of the surface; its sort is unchecked against measurements", "r²SCAN": 398.49, "RPBE": 398.45, "PBEsol": 398.5}, {"member": "bare W(110)", "note": "1s of N in SiMe3(NHSiMe3), bonded to H and 2 Si, and to W of the surface; its sort is unchecked against measurements", "r²SCAN": 398.49, "RPBE": 398.49, "PBEsol": 398.55}], "agreement": {"margin": 0.1, "all methods": {"on_each_member's_sign": {"agree": 4, "disagree": 0}, "on_each_pair's_order": {"agree": 4, "disagree": 0, "too_close_to_tell": 2}}, "RPBE against r²SCAN": {"on_each_member's_sign": {"agree": 4, "disagree": 0}, "on_each_pair's_order": {"agree": 4, "disagree": 0, "too_close_to_tell": 2}, "mean_difference": -0.0075, "mean_absolute_difference_as_percent_of_the_mean_size": 0.0, "mean_absolute_difference_in_changes_between_members_as_percent_of_their_mean_size": 5.5}, "PBEsol against r²SCAN": {"on_each_member's_sign": {"agree": 4, "disagree": 0}, "on_each_pair's_order": {"agree": 4, "disagree": 0, "too_close_to_tell": 2}, "mean_difference": 0.0175, "mean_absolute_difference_as_percent_of_the_mean_size": 0.0, "mean_absolute_difference_in_changes_between_members_as_percent_of_their_mean_size": 7.0}}}, {"quantity": "shift from free SiMe3(NHSiMe3)'s N bonded to H and 2 Si, in eV", "methods_and_checks": ["Plane-wave PAW DFT in VASP 6.6.1, as the difference of total energies with and without a core hole, corrected on a surface for the hole's periodic images. Each functional takes the same structure, which r²SCAN+rVV10 in our DFT code relaxed, mostly from a learned potential's proposal. Each element's binding energies are tied to one measured line, so the functionals' agreement on their size shows little, and it's their changes between members that test them. The runs have a frozen core, and on our test molecules r²SCAN's 2p shifts of Al, Si, P and S were on average 6 to 7% larger than all-electron PySCF's, by up to 0.6 eV, and some metals' were off by as large a share or more. A small shift whose initial- and final-state parts nearly cancel can be off by a larger one. A member with unlike atoms of an element gives the sort that its note names. Unless the quantity names an element, that atom can be of another element from one member to the next, as the one that binds comes first. Outside metals each face has its own zero, its vacuum level, so a change of binding energy between faces includes that of their potentials, and spectra wouldn't show it as it stands. Members can differ in their site and coverage, and their own records have the known errors."], "members": [{"member": "bare Ru(0001)", "note": "1s of N in SiMe3(NHSiMe3), bonded to H and 2 Si; counted from free SiMe3(NHSiMe3)'s N bonded to H and 2 Si; its sort is unchecked against measurements", "r²SCAN": -0.63, "RPBE": -0.75, "PBEsol": -0.62}, {"member": "Ru(0001), with a quarter layer of O in hcp hollows (2×2)", "note": "1s of N in SiMe3(NHSiMe3), bonded to H and 2 Si; counted from free SiMe3(NHSiMe3)'s N bonded to H and 2 Si; its sort is unchecked against measurements", "r²SCAN": -0.39, "RPBE": -0.46, "PBEsol": -0.35}, {"member": "bare Mo(110)", "note": "1s of N in SiMe3(NHSiMe3), bonded to H and 2 Si, and to Mo of the surface; counted from free SiMe3(NHSiMe3)'s N bonded to H and 2 Si; its sort is unchecked against measurements", "r²SCAN": 0.01, "RPBE": -0.12, "PBEsol": 0.05}, {"member": "bare W(110)", "note": "1s of N in SiMe3(NHSiMe3), bonded to H and 2 Si, and to W of the surface; counted from free SiMe3(NHSiMe3)'s N bonded to H and 2 Si; its sort is unchecked against measurements", "r²SCAN": 0.3, "RPBE": 0.15, "PBEsol": 0.28}, {"member": "hydroxylated α-Al₂O₃(0001), with 15.3 bridging OH per nm²", "note": "1s of N in SiMe3(NHSiMe3) (which has no bond to the surface), bonded to H and 2 Si; counted from free SiMe3(NHSiMe3)'s N bonded to H and 2 Si; its sort is unchecked against measurements", "r²SCAN": -1.13, "HSE06": -1.13, "PBEsol": -1.17}, {"member": "hydroxylated monoclinic HfO₂(-111), with 2.3 terminal OH and 2.3 bridging OH per nm²", "note": "1s of N in SiMe3(NHSiMe3), bonded to H and 2 Si, and to Hf of the surface; counted from free SiMe3(NHSiMe3)'s N bonded to H and 2 Si; its sort is unchecked against measurements", "r²SCAN": 0.1, "HSE06": 0.15, "PBEsol": 0.06}, {"member": "amorphous SiO₂ with 4.1 OH per nm²", "note": "1s of N in SiMe3(NHSiMe3) (which has no bond to the surface), bonded to H and 2 Si; counted from free SiMe3(NHSiMe3)'s N bonded to H and 2 Si; its sort is unchecked against measurements", "r²SCAN": 0.36, "HSE06": 0.35, "PBEsol": 0.33}, {"member": "α-cristobalite SiO₂(101) with 4.9 single silanols per nm²", "note": "1s of N in SiMe3(NHSiMe3) (which has no bond to the surface), bonded to H and 2 Si; counted from free SiMe3(NHSiMe3)'s N bonded to H and 2 Si; its sort is unchecked against measurements", "r²SCAN": 0.47, "HSE06": 0.47, "PBEsol": 0.45}], "agreement": {"margin": 0.1, "all methods": {"on_each_member's_sign": {"agree": 6, "disagree": 0, "too_close_to_tell": 2}, "on_each_pair's_order": {"agree": 26, "disagree": 0, "too_close_to_tell": 2}}, "PBEsol against r²SCAN": {"on_each_member's_sign": {"agree": 6, "disagree": 0, "too_close_to_tell": 2}, "on_each_pair's_order": {"agree": 26, "disagree": 0, "too_close_to_tell": 2}, "mean_difference": -0.0075, "mean_absolute_difference_as_percent_of_the_mean_size": 7.1, "mean_absolute_difference_in_changes_between_members_as_percent_of_their_mean_size": 5.9}, "RPBE against r²SCAN": {"on_each_member's_sign": {"agree": 3, "disagree": 0, "too_close_to_tell": 1}, "on_each_pair's_order": {"agree": 6, "disagree": 0}, "mean_difference": -0.117, "mean_absolute_difference_as_percent_of_the_mean_size": 35.3, "mean_absolute_difference_in_changes_between_members_as_percent_of_their_mean_size": 7.8}, "HSE06 against r²SCAN": {"on_each_member's_sign": {"agree": 3, "disagree": 0, "too_close_to_tell": 1}, "on_each_pair's_order": {"agree": 6, "disagree": 0}, "mean_difference": 0.01, "mean_absolute_difference_as_percent_of_the_mean_size": 2.9, "mean_absolute_difference_in_changes_between_members_as_percent_of_their_mean_size": 3.6}}}, {"quantity": "C 1s binding energy from the Fermi level, in eV", "methods_and_checks": ["Plane-wave PAW DFT in VASP 6.6.1, as the difference of total energies with and without a core hole, corrected on a surface for the hole's periodic images. Each functional takes the same structure, which r²SCAN+rVV10 in our DFT code relaxed, mostly from a learned potential's proposal. Each element's binding energies are tied to one measured line, so the functionals' agreement on their size shows little, and it's their changes between members that test them. The runs have a frozen core, and on our test molecules r²SCAN's 2p shifts of Al, Si, P and S were on average 6 to 7% larger than all-electron PySCF's, by up to 0.6 eV, and some metals' were off by as large a share or more. A small shift whose initial- and final-state parts nearly cancel can be off by a larger one. A member with unlike atoms of an element gives the sort that its note names. Unless the quantity names an element, that atom can be of another element from one member to the next, as the one that binds comes first. Outside metals each face has its own zero, its vacuum level, so a change of binding energy between faces includes that of their potentials, and spectra wouldn't show it as it stands. Members can differ in their site and coverage, and their own records have the known errors."], "members": [{"member": "bare Ru(0001)", "note": "1s of C in SiMe3(NHSiMe3), bonded to 3 H and Si; its own record has a doubt; its sort is unchecked against measurements. With a hole in every cell the work function is under 2 eV, so the species probably draws too many electrons.", "r²SCAN": 284.64, "RPBE": 284.63, "PBEsol": 284.53}, {"member": "Ru(0001), with a quarter layer of O in hcp hollows (2×2)", "note": "1s of C in SiMe3(NHSiMe3), bonded to 3 H and Si; the mean of 4 at 284.09 and 2 at 283.52 in r²SCAN; its own record has a doubt; its sort is unchecked against measurements. With a hole in every cell the work function is under 2 eV, so the species probably draws too many electrons.", "r²SCAN": 283.9, "RPBE": 284.0, "PBEsol": 283.9}, {"member": "bare Mo(110)", "note": "1s of C in SiMe3(NHSiMe3), bonded to 3 H and Si, and to Mo of the surface; its sort is unchecked against measurements", "r²SCAN": 284.08, "RPBE": 284.09, "PBEsol": 284.07}, {"member": "bare W(110)", "note": "1s of C in SiMe3(NHSiMe3), bonded to 3 H and Si, and to W of the surface; its sort is unchecked against measurements", "r²SCAN": 283.92, "RPBE": 283.98, "PBEsol": 283.98}], "agreement": {"margin": 0.1, "all methods": {"on_each_member's_sign": {"agree": 4, "disagree": 0}, "on_each_pair's_order": {"agree": 3, "disagree": 0, "too_close_to_tell": 3}}, "RPBE against r²SCAN": {"on_each_member's_sign": {"agree": 4, "disagree": 0}, "on_each_pair's_order": {"agree": 4, "disagree": 0, "too_close_to_tell": 2}, "mean_difference": 0.04, "mean_absolute_difference_as_percent_of_the_mean_size": 0.0, "mean_absolute_difference_in_changes_between_members_as_percent_of_their_mean_size": 16.0}, "PBEsol against r²SCAN": {"on_each_member's_sign": {"agree": 4, "disagree": 0}, "on_each_pair's_order": {"agree": 4, "disagree": 0, "too_close_to_tell": 2}, "mean_difference": -0.015, "mean_absolute_difference_as_percent_of_the_mean_size": 0.0, "mean_absolute_difference_in_changes_between_members_as_percent_of_their_mean_size": 21.8}}}, {"quantity": "shift from free SiMe3(NHSiMe3)'s C bonded to 3 H and Si, in eV", "methods_and_checks": ["Plane-wave PAW DFT in VASP 6.6.1, as the difference of total energies with and without a core hole, corrected on a surface for the hole's periodic images. Each functional takes the same structure, which r²SCAN+rVV10 in our DFT code relaxed, mostly from a learned potential's proposal. Each element's binding energies are tied to one measured line, so the functionals' agreement on their size shows little, and it's their changes between members that test them. The runs have a frozen core, and on our test molecules r²SCAN's 2p shifts of Al, Si, P and S were on average 6 to 7% larger than all-electron PySCF's, by up to 0.6 eV, and some metals' were off by as large a share or more. A small shift whose initial- and final-state parts nearly cancel can be off by a larger one. A member with unlike atoms of an element gives the sort that its note names. Unless the quantity names an element, that atom can be of another element from one member to the next, as the one that binds comes first. Outside metals each face has its own zero, its vacuum level, so a change of binding energy between faces includes that of their potentials, and spectra wouldn't show it as it stands. Members can differ in their site and coverage, and their own records have the known errors."], "members": [{"member": "bare Ru(0001)", "note": "1s of C in SiMe3(NHSiMe3), bonded to 3 H and Si; counted from free SiMe3(NHSiMe3)'s C bonded to 3 H and Si; its own record has a doubt; its sort is unchecked against measurements. With a hole in every cell the work function is under 2 eV, so the species probably draws too many electrons.", "r²SCAN": 0.1, "RPBE": -0.05, "PBEsol": 0.06}, {"member": "Ru(0001), with a quarter layer of O in hcp hollows (2×2)", "note": "1s of C in SiMe3(NHSiMe3), bonded to 3 H and Si; the mean of 4 at -0.29 and 2 at -0.86 in r²SCAN; counted from free SiMe3(NHSiMe3)'s C bonded to 3 H and Si; its own record has a doubt; its sort is unchecked against measurements. With a hole in every cell the work function is under 2 eV, so the species probably draws too many electrons.", "r²SCAN": -0.48, "RPBE": -0.53, "PBEsol": -0.44}, {"member": "bare Mo(110)", "note": "1s of C in SiMe3(NHSiMe3), bonded to 3 H and Si, and to Mo of the surface; counted from free SiMe3(NHSiMe3)'s C bonded to 3 H and Si; its sort is unchecked against measurements", "r²SCAN": -0.94, "RPBE": -1.08, "PBEsol": -0.88}, {"member": "bare W(110)", "note": "1s of C in SiMe3(NHSiMe3), bonded to 3 H and Si, and to W of the surface; counted from free SiMe3(NHSiMe3)'s C bonded to 3 H and Si; its sort is unchecked against measurements", "r²SCAN": -0.75, "RPBE": -0.9, "PBEsol": -0.74}, {"member": "hydroxylated α-Al₂O₃(0001), with 15.3 bridging OH per nm²", "note": "1s of C in SiMe3(NHSiMe3) (which has no bond to the surface), bonded to 3 H and Si; counted from free SiMe3(NHSiMe3)'s C bonded to 3 H and Si; its sort is unchecked against measurements", "r²SCAN": -1.13, "HSE06": -1.13, "PBEsol": -1.16}, {"member": "hydroxylated monoclinic HfO₂(-111), with 2.3 terminal OH and 2.3 bridging OH per nm²", "note": "1s of C in SiMe3(NHSiMe3), bonded to 3 H and Si; counted from free SiMe3(NHSiMe3)'s C bonded to 3 H and Si; its sort is unchecked against measurements", "r²SCAN": -0.3, "HSE06": -0.28, "PBEsol": -0.33}, {"member": "amorphous SiO₂ with 4.1 OH per nm²", "note": "1s of C in SiMe3(NHSiMe3) (which has no bond to the surface), bonded to 3 H and Si; counted from free SiMe3(NHSiMe3)'s C bonded to 3 H and Si; its sort is unchecked against measurements", "r²SCAN": -0.34, "HSE06": -0.35, "PBEsol": -0.39}, {"member": "α-cristobalite SiO₂(101) with 4.9 single silanols per nm²", "note": "1s of C in SiMe3(NHSiMe3) (which has no bond to the surface), bonded to 3 H and Si; counted from free SiMe3(NHSiMe3)'s C bonded to 3 H and Si; its sort is unchecked against measurements", "r²SCAN": -0.15, "HSE06": -0.16, "PBEsol": -0.2}], "agreement": {"margin": 0.1, "all methods": {"on_each_member's_sign": {"agree": 7, "disagree": 0, "too_close_to_tell": 1}, "on_each_pair's_order": {"agree": 26, "disagree": 0, "too_close_to_tell": 2}}, "PBEsol against r²SCAN": {"on_each_member's_sign": {"agree": 7, "disagree": 0, "too_close_to_tell": 1}, "on_each_pair's_order": {"agree": 26, "disagree": 0, "too_close_to_tell": 2}, "mean_difference": -0.0113, "mean_absolute_difference_as_percent_of_the_mean_size": 7.4, "mean_absolute_difference_in_changes_between_members_as_percent_of_their_mean_size": 9.8}, "RPBE against r²SCAN": {"on_each_member's_sign": {"agree": 3, "disagree": 0, "too_close_to_tell": 1}, "on_each_pair's_order": {"agree": 6, "disagree": 0}, "mean_difference": -0.123, "mean_absolute_difference_as_percent_of_the_mean_size": 21.6, "mean_absolute_difference_in_changes_between_members_as_percent_of_their_mean_size": 9.1}, "HSE06 against r²SCAN": {"on_each_member's_sign": {"agree": 4, "disagree": 0}, "on_each_pair's_order": {"agree": 5, "disagree": 0, "too_close_to_tell": 1}, "mean_difference": 0.0, "mean_absolute_difference_as_percent_of_the_mean_size": 2.1, "mean_absolute_difference_in_changes_between_members_as_percent_of_their_mean_size": 3.4}}}, {"quantity": "shift from the substrate's own line, of a surface atom that the species has changed, in eV", "methods_and_checks": ["Plane-wave PAW DFT in VASP 6.6.1, as the difference of total energies with and without a core hole, corrected on a surface for the hole's periodic images. Each functional takes the same structure, which r²SCAN+rVV10 in our DFT code relaxed, mostly from a learned potential's proposal. Each element's binding energies are tied to one measured line, so the functionals' agreement on their size shows little, and it's their changes between members that test them. The runs have a frozen core, and on our test molecules r²SCAN's 2p shifts of Al, Si, P and S were on average 6 to 7% larger than all-electron PySCF's, by up to 0.6 eV, and some metals' were off by as large a share or more. A small shift whose initial- and final-state parts nearly cancel can be off by a larger one. A member with unlike atoms of an element gives the sort that its note names. Unless the quantity names an element, that atom can be of another element from one member to the next, as the one that binds comes first. Outside metals each face has its own zero, its vacuum level, so a change of binding energy between faces includes that of their potentials, and spectra wouldn't show it as it stands. Members can differ in their site and coverage, and their own records have the known errors."], "members": [{"member": "bare Ru(0001)", "note": "3d5/2 of surface Ru bonded to H and 9 Ru; its sort is unchecked against measurements", "r²SCAN": -0.3, "RPBE": -0.3, "PBEsol": -0.26}, {"member": "Ru(0001), with a quarter layer of O in hcp hollows (2×2)", "note": "3d5/2 of surface Ru bonded to H and 9 Ru; its sort is unchecked against measurements", "r²SCAN": -0.42, "RPBE": -0.4, "PBEsol": -0.36}, {"member": "bare Mo(110)", "note": "3d5/2 of surface Mo bonded to 10 Mo, and to N of the species; its sort is unchecked against measurements", "r²SCAN": -0.09, "RPBE": -0.11, "PBEsol": -0.09}, {"member": "bare W(110)", "note": "4f7/2 of surface W bonded to 10 W, and to N of the species; its sort is unchecked against measurements", "r²SCAN": -0.07, "RPBE": -0.06, "PBEsol": -0.05}, {"member": "hydroxylated monoclinic HfO₂(-111), with 2.3 terminal OH and 2.3 bridging OH per nm²", "note": "4f7/2 of surface Hf bonded to 6 O, and to N of the species; its sort is unchecked against measurements", "r²SCAN": 0.14, "HSE06": 0.15, "PBEsol": 0.12}], "agreement": {"margin": 0.1, "all methods": {"on_each_member's_sign": {"agree": 3, "disagree": 0, "too_close_to_tell": 2}, "on_each_pair's_order": {"agree": 8, "disagree": 0, "too_close_to_tell": 2}}, "PBEsol against r²SCAN": {"on_each_member's_sign": {"agree": 3, "disagree": 0, "too_close_to_tell": 2}, "on_each_pair's_order": {"agree": 8, "disagree": 0, "too_close_to_tell": 2}, "mean_difference": 0.02, "mean_absolute_difference_as_percent_of_the_mean_size": 13.7, "mean_absolute_difference_in_changes_between_members_as_percent_of_their_mean_size": 14.8}, "RPBE against r²SCAN": {"on_each_member's_sign": {"agree": 2, "disagree": 0, "too_close_to_tell": 2}, "on_each_pair's_order": {"agree": 4, "disagree": 0, "too_close_to_tell": 2}, "mean_difference": 0.0025, "mean_absolute_difference_as_percent_of_the_mean_size": 5.7, "mean_absolute_difference_in_changes_between_members_as_percent_of_their_mean_size": 10.3}}}, {"quantity": "Si 2p3/2 binding energy from the clean face's vacuum level, in eV", "methods_and_checks": ["Plane-wave PAW DFT in VASP 6.6.1, as the difference of total energies with and without a core hole, corrected on a surface for the hole's periodic images. Each functional takes the same structure, which r²SCAN+rVV10 in our DFT code relaxed, mostly from a learned potential's proposal. Each element's binding energies are tied to one measured line, so the functionals' agreement on their size shows little, and it's their changes between members that test them. The runs have a frozen core, and on our test molecules r²SCAN's 2p shifts of Al, Si, P and S were on average 6 to 7% larger than all-electron PySCF's, by up to 0.6 eV, and some metals' were off by as large a share or more. A small shift whose initial- and final-state parts nearly cancel can be off by a larger one. A member with unlike atoms of an element gives the sort that its note names. Unless the quantity names an element, that atom can be of another element from one member to the next, as the one that binds comes first. Outside metals each face has its own zero, its vacuum level, so a change of binding energy between faces includes that of their potentials, and spectra wouldn't show it as it stands. Members can differ in their site and coverage, and their own records have the known errors."], "members": [{"member": "hydroxylated α-Al₂O₃(0001), with 15.3 bridging OH per nm²", "note": "2p3/2 of Si in SiMe3(NHSiMe3) (which has no bond to the surface), bonded to N and 3 C; its sort is unchecked against measurements", "r²SCAN": 104.93, "HSE06": 104.95, "PBEsol": 104.89}, {"member": "hydroxylated monoclinic HfO₂(-111), with 2.3 terminal OH and 2.3 bridging OH per nm²", "note": "2p3/2 of Si in SiMe3(NHSiMe3), bonded to N and 3 C; its sort is unchecked against measurements", "r²SCAN": 105.85, "HSE06": 105.88, "PBEsol": 105.79}, {"member": "amorphous SiO₂ with 4.1 OH per nm²", "note": "2p3/2 of Si in SiMe3(NHSiMe3) (which has no bond to the surface), bonded to N and 3 C; its sort is unchecked against measurements", "r²SCAN": 105.78, "HSE06": 105.79, "PBEsol": 105.72}, {"member": "α-cristobalite SiO₂(101) with 4.9 single silanols per nm²", "note": "2p3/2 of Si in SiMe3(NHSiMe3) (which has no bond to the surface), bonded to N and 3 C; its sort is unchecked against measurements", "r²SCAN": 105.99, "HSE06": 105.99, "PBEsol": 105.94}], "agreement": {"margin": 0.1, "all methods": {"on_each_member's_sign": {"agree": 4, "disagree": 0}, "on_each_pair's_order": {"agree": 5, "disagree": 0, "too_close_to_tell": 1}}, "HSE06 against r²SCAN": {"on_each_member's_sign": {"agree": 4, "disagree": 0}, "on_each_pair's_order": {"agree": 5, "disagree": 0, "too_close_to_tell": 1}, "mean_difference": 0.015, "mean_absolute_difference_as_percent_of_the_mean_size": 0.0, "mean_absolute_difference_in_changes_between_members_as_percent_of_their_mean_size": 3.1}, "PBEsol against r²SCAN": {"on_each_member's_sign": {"agree": 4, "disagree": 0}, "on_each_pair's_order": {"agree": 5, "disagree": 0, "too_close_to_tell": 1}, "mean_difference": -0.0525, "mean_absolute_difference_as_percent_of_the_mean_size": 0.0, "mean_absolute_difference_in_changes_between_members_as_percent_of_their_mean_size": 2.2}}}, {"quantity": "N 1s binding energy from the clean face's vacuum level, in eV", "methods_and_checks": ["Plane-wave PAW DFT in VASP 6.6.1, as the difference of total energies with and without a core hole, corrected on a surface for the hole's periodic images. Each functional takes the same structure, which r²SCAN+rVV10 in our DFT code relaxed, mostly from a learned potential's proposal. Each element's binding energies are tied to one measured line, so the functionals' agreement on their size shows little, and it's their changes between members that test them. The runs have a frozen core, and on our test molecules r²SCAN's 2p shifts of Al, Si, P and S were on average 6 to 7% larger than all-electron PySCF's, by up to 0.6 eV, and some metals' were off by as large a share or more. A small shift whose initial- and final-state parts nearly cancel can be off by a larger one. A member with unlike atoms of an element gives the sort that its note names. Unless the quantity names an element, that atom can be of another element from one member to the next, as the one that binds comes first. Outside metals each face has its own zero, its vacuum level, so a change of binding energy between faces includes that of their potentials, and spectra wouldn't show it as it stands. Members can differ in their site and coverage, and their own records have the known errors."], "members": [{"member": "hydroxylated α-Al₂O₃(0001), with 15.3 bridging OH per nm²", "note": "1s of N in SiMe3(NHSiMe3) (which has no bond to the surface), bonded to H and 2 Si; its sort is unchecked against measurements", "r²SCAN": 401.98, "HSE06": 401.99, "PBEsol": 402.03}, {"member": "hydroxylated monoclinic HfO₂(-111), with 2.3 terminal OH and 2.3 bridging OH per nm²", "note": "1s of N in SiMe3(NHSiMe3), bonded to H and 2 Si, and to Hf of the surface; its sort is unchecked against measurements", "r²SCAN": 403.21, "HSE06": 403.26, "PBEsol": 403.25}, {"member": "amorphous SiO₂ with 4.1 OH per nm²", "note": "1s of N in SiMe3(NHSiMe3) (which has no bond to the surface), bonded to H and 2 Si; its sort is unchecked against measurements", "r²SCAN": 403.47, "HSE06": 403.47, "PBEsol": 403.52}, {"member": "α-cristobalite SiO₂(101) with 4.9 single silanols per nm²", "note": "1s of N in SiMe3(NHSiMe3) (which has no bond to the surface), bonded to H and 2 Si; its sort is unchecked against measurements", "r²SCAN": 403.58, "HSE06": 403.59, "PBEsol": 403.64}], "agreement": {"margin": 0.1, "all methods": {"on_each_member's_sign": {"agree": 4, "disagree": 0}, "on_each_pair's_order": {"agree": 6, "disagree": 0}}, "HSE06 against r²SCAN": {"on_each_member's_sign": {"agree": 4, "disagree": 0}, "on_each_pair's_order": {"agree": 6, "disagree": 0}, "mean_difference": 0.0175, "mean_absolute_difference_as_percent_of_the_mean_size": 0.0, "mean_absolute_difference_in_changes_between_members_as_percent_of_their_mean_size": 3.0}, "PBEsol against r²SCAN": {"on_each_member's_sign": {"agree": 4, "disagree": 0}, "on_each_pair's_order": {"agree": 6, "disagree": 0}, "mean_difference": 0.05, "mean_absolute_difference_as_percent_of_the_mean_size": 0.0, "mean_absolute_difference_in_changes_between_members_as_percent_of_their_mean_size": 1.2}}}, {"quantity": "C 1s binding energy from the clean face's vacuum level, in eV", "methods_and_checks": ["Plane-wave PAW DFT in VASP 6.6.1, as the difference of total energies with and without a core hole, corrected on a surface for the hole's periodic images. Each functional takes the same structure, which r²SCAN+rVV10 in our DFT code relaxed, mostly from a learned potential's proposal. Each element's binding energies are tied to one measured line, so the functionals' agreement on their size shows little, and it's their changes between members that test them. The runs have a frozen core, and on our test molecules r²SCAN's 2p shifts of Al, Si, P and S were on average 6 to 7% larger than all-electron PySCF's, by up to 0.6 eV, and some metals' were off by as large a share or more. A small shift whose initial- and final-state parts nearly cancel can be off by a larger one. A member with unlike atoms of an element gives the sort that its note names. Unless the quantity names an element, that atom can be of another element from one member to the next, as the one that binds comes first. Outside metals each face has its own zero, its vacuum level, so a change of binding energy between faces includes that of their potentials, and spectra wouldn't show it as it stands. Members can differ in their site and coverage, and their own records have the known errors."], "members": [{"member": "hydroxylated α-Al₂O₃(0001), with 15.3 bridging OH per nm²", "note": "1s of C in SiMe3(NHSiMe3) (which has no bond to the surface), bonded to 3 H and Si; its sort is unchecked against measurements", "r²SCAN": 288.45, "HSE06": 288.48, "PBEsol": 288.48}, {"member": "hydroxylated monoclinic HfO₂(-111), with 2.3 terminal OH and 2.3 bridging OH per nm²", "note": "1s of C in SiMe3(NHSiMe3), bonded to 3 H and Si; its sort is unchecked against measurements", "r²SCAN": 289.29, "HSE06": 289.33, "PBEsol": 289.31}, {"member": "amorphous SiO₂ with 4.1 OH per nm²", "note": "1s of C in SiMe3(NHSiMe3) (which has no bond to the surface), bonded to 3 H and Si; its sort is unchecked against measurements", "r²SCAN": 289.25, "HSE06": 289.26, "PBEsol": 289.24}, {"member": "α-cristobalite SiO₂(101) with 4.9 single silanols per nm²", "note": "1s of C in SiMe3(NHSiMe3) (which has no bond to the surface), bonded to 3 H and Si; its sort is unchecked against measurements", "r²SCAN": 289.44, "HSE06": 289.45, "PBEsol": 289.44}], "agreement": {"margin": 0.1, "all methods": {"on_each_member's_sign": {"agree": 4, "disagree": 0}, "on_each_pair's_order": {"agree": 5, "disagree": 0, "too_close_to_tell": 1}}, "HSE06 against r²SCAN": {"on_each_member's_sign": {"agree": 4, "disagree": 0}, "on_each_pair's_order": {"agree": 5, "disagree": 0, "too_close_to_tell": 1}, "mean_difference": 0.0225, "mean_absolute_difference_as_percent_of_the_mean_size": 0.0, "mean_absolute_difference_in_changes_between_members_as_percent_of_their_mean_size": 3.7}, "PBEsol against r²SCAN": {"on_each_member's_sign": {"agree": 4, "disagree": 0}, "on_each_pair's_order": {"agree": 5, "disagree": 0, "too_close_to_tell": 1}, "mean_difference": 0.01, "mean_absolute_difference_as_percent_of_the_mean_size": 0.0, "mean_absolute_difference_in_changes_between_members_as_percent_of_their_mean_size": 4.7}}}]}